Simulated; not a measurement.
{"formula": "CaBi2S4", "space_group": "Pnma", "property": "band gap", "method": {"name": "HSE06, without phonons or spin–orbit coupling, but for the values that name the coupling", "program": "dft", "known_error": "In our tests on 56 compounds of Tl, Pb or Bi, HSE06 without spin–orbit coupling missed the measured gap by 0.5 eV on average, and was usually too wide."}, "notes": ["HSE06's band edges were sought on its k-mesh, at points where the ground state's bands lie at or near their edges, and where its own levels pointed to a narrower gap. So a place that symmetry doesn't fix is usually taken from those bands, and is only rough.", "The change that spin–orbit coupling makes to the gap is from HSE06 made self-consistent with it.", "In our tests on 16 gaps under 4 eV, HSE06 with the coupling was 0.2 eV narrower than measured on average, and it can be 1 eV narrower in an ionic crystal.", "Coordinates of k are in the reciprocal axes of the conventional cell."], "structure": {"cell": {"a": 13.52, "b": 3.936, "c": 13.21}, "sites": [["Ca", "4c", 0.125, 0.25, 0.0944], ["Bi", "4c", 0.3491, 0.25, 0.311], ["Bi", "4c", 0.3919, 0.25, 0.9226], ["S", "4c", 0.0339, 0.25, 0.894], ["S", "4c", 0.2558, 0.25, 0.4889], ["S", "4c", 0.2949, 0.25, 0.7427], ["S", "4c", 0.4794, 0.25, 0.1283]], "relaxed_in": "r²SCAN+rVV10", "starting_structure": "a calculated one from the Alexandria database"}, "values": {"band_gap_eV": 2.11, "gap_type": "indirect", "valence_top_at": "near k = (0, 0.12, 0)", "conduction_bottom_at": "near k = (0.33, 0, 0)", "least_direct_gap_eV": 2.16, "least_direct_gap_at": "near k = (0.26, 0, 0)", "band_gap_with_spin_orbit_eV": 1.43, "least_direct_gap_with_spin_orbit_eV": 1.47}, "ground_state": {"method": "r²SCAN+rVV10", "program": "dft", "energy_above_hull_meV_per_atom": 23, "band_gap_eV": 1.77, "band_gap_with_spin_orbit_eV": 1.13, "magnetic_order": "none"}, "notes_on_the_results": {"notes": ["At their nearest, the two edges' k-points lie 0.25 Å⁻¹ apart."]}, "run_times": {"this_property": ["HSE06 single point with band energies (28 atoms, 12 k-points, bands at 7 k-points): 39 s on 32 vCPUs (AMD EPYC).", "HSE06 single point with band energies (28 atoms, 6 k-points, bands at 3 k-points): 27 s on 16 vCPUs (AMD EPYC).", "HSE06+SOC single point with band energies (28 atoms, 6 k-points, bands at 3 k-points): 93 s on 32 vCPUs (AMD EPYC).", "Together these used 78 vCPU-minutes."]}}